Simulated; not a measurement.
{"formula": "CsSc3(SeO3)2F6", "space_group": "P-3m1", "property": "Bader charges", "method": {"name": "r²SCAN, with Bader's analysis of the density", "program": "our DFT code", "known_error": "In our tests on over 100 crystals, our DFT code's and VASP's mean charges of an element differed by 0.01 e in the median, and by about 0.3 e at most, in perchlorates, where our DFT code's match a calculation with all the electrons."}, "notes": ["Sites are numbered by element in the order of the structure's list, and are given only where an element's atoms differ by 0.05 e or more.", "A Bader charge is not an oxidation state: in a salt it's usually smaller, and in an alloy it also counts how the atoms share the space.", "Our own script averages the atoms' charges, and gives any maximum of the density on a bond between two like atoms of a non-metal or metalloid to those atoms.", "The remaining notes are on the crystal's structure and ground state.", "The gap in r²SCAN is typically 20 to 30% too narrow, by our tests."], "structure": {"cell": {"a": 5.673, "c": 10.741}, "sites": [["Cs", "1a", 0, 0, 0], ["Sc", "1b", 0, 0, 0.5], ["Sc", "2d", "1/3", "2/3", 0.2722], ["Se", "2d", "1/3", "2/3", 0.7547], ["O", "6i", 0.4875, 0.5125, 0.8271], ["F", "6i", 0.1669, 0.8331, 0.3907]], "relaxed_in": "r²SCAN", "starting_structure": "a calculated one from the Open Quantum Materials Database"}, "values": {"mean_charges_e": {"Cs": 0.92, "Sc": 2.23, "Se": 2.1, "O": -1.18, "F": -0.79}, "charges_of_unlike_sites_e": {"Sc1": 2.28, "Sc2": 2.21}, "mean_basin_volumes_Å3": {"Cs": 37.7, "Sc": 8.3, "Se": 16.5, "O": 17.2, "F": 16.0}}, "ground_state": {"method": "r²SCAN", "program": "our DFT code", "energy_above_hull_meV_per_atom": 0, "magnetic_order": "none"}, "run_times": {"this_property": ["Our DFT code, r²SCAN single point with Bader charges (18 atoms, 196 k-points): 36 s on 4 vCPUs (Intel Xeon)."]}}